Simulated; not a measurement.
{"formula": "LiPN2", "space_group": "I-42d", "property": "surface energy and band edges", "of": {"face": "(1 0 1)", "terminations": ["N, with P at 0.17 Å beneath it as cut", "Li, with N at 0.48 Å beneath it as cut"]}, "method": {"name": "r²SCAN on a slab", "program": "dft"}, "notes": ["The cut breaks 15.5 Li–N (2.09 Å) and 5.2 P–N (1.64 Å) bonds per nm², for the two new faces together.", "The slab's two sides differ, so its energy and stress are their means, and any pair of numbers is in the order of the terminations.", "The slab is bare and stoichiometric. A learned potential (PET-OMat) chose its cut.", "The remaining notes are on the crystal's structure and ground state.", "The gap in r²SCAN is typically 20 to 30% too narrow, by our tests."], "caution": "Some of these results are doubtful; see the notes after them.", "structure": {"cell": {"a": 4.527, "c": 7.252}, "sites": [["Li", "4a", 0, 0, 0], ["P", "4b", 0, 0, 0.5], ["N", "8d", 0.3314, 0.25, 0.125]], "relaxed_in": "r²SCAN", "starting_structure": "a measured one from the Crystallography Open Database", "slab": {"atoms": 40, "thickness_A": 19.2, "surface_cell": {"a": 4.53, "b": 4.84, "gamma": 117.9}}}, "values": {"mean_surface_energy_J_per_m2": null, "ionisation_energy_eV": null, "electron_affinity_eV": null}, "ground_state": {"method": "r²SCAN", "program": "dft", "energy_above_hull_meV_per_atom": 0, "magnetic_order": "none"}, "notes_on_the_results": {"notes": ["As cut, the slab has an electric field inside, from a polar cut or from charge that passes between its sides, and it wasn't relaxed. Another termination of this face needn't have one. Such a field tilts a slab's levels, and makes its energy depend on its thickness. So its figures are unreliable, and none is given as a value."], "on_the_method": {"known_error": "None applies, since it gives no value."}}, "run_times": {"this_property": ["The learned potential PET-OMat, first guess at the structure, which DFT may not use (8 atoms): 7 s on 4 vCPUs (Intel Xeon).", "The learned potential PET-OMat, screening and relaxations of candidate slabs, 3 runs (at most 128 atoms): from 1.7 min (1 face) to 13 min (13 faces) on 16 vCPUs, summing to 17 min.", "r²SCAN relaxation in a fixed cell (32 atoms, 16 k-points, cell with vacuum, 7 steps): 69 s on 4 vCPUs (Intel Xeon Platinum 8488C).", "r²SCAN single point, 3 runs: from 4 s (8 atoms, 200 k-points) to 40 s (32 atoms, 25 k-points, cell with vacuum) on 4 vCPUs, summing to 81 s.", "r²SCAN relaxation in a fixed cell, 5 runs (cell with vacuum): from 11 s (24 atoms, 16 k-points, 7 steps) to 50 s (80 atoms, 8 k-points, 8 steps) on 16 vCPUs (Intel Xeon), summing to 2.5 min.", "r²SCAN single point, 12 runs: from 13 s (48 atoms, 25 k-points, cell with vacuum) to 3.7 min (80 atoms, 84 k-points, cell with vacuum) on 16 vCPUs, summing to 12 min.", "r²SCAN single point, 8 runs: from 8 s (8 atoms, 175 k-points) to 33 s (48 atoms, 6 k-points, cell with vacuum) on 4 vCPUs (Intel Xeon), summing to 2.4 min.", "r²SCAN single point with band energies, 3 runs (cell with vacuum): from 25 s (48 atoms, 25 k-points, bands at 38 k-points) to 55 s (80 atoms, 15 k-points, bands at 22 k-points) on 16 vCPUs, summing to 1.8 min.", "r²SCAN single point with band energies, 2 runs (8 atoms, bands at 1 k-point): 4 s (75 k-points) and 6 s (5×5×5 k-mesh) on 4 vCPUs (Intel Xeon).", "HSE06 single point with band energies (8 atoms, 75 k-points, bands at 3 k-points): 7 s on 16 vCPUs (AMD EPYC).", "HSE06 single point, 3 runs (cell with vacuum): from 16 s (24 atoms, 9 k-points) to 29 s (48 atoms, 6 k-points) on 16 vCPUs, summing to 65 s.", "Together these used 9.6 vCPU-hours.", "These runs were for 6 cuts of its faces together."]}}